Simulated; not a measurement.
{"formula": "Rh4IrPt5", "space_group": "P-1", "property": "relaxed structure and formation energy", "method": {"name": "r²SCAN", "program": "dft", "known_error": "On alloys and other crystals with few anions or none in our tests, it missed measured formation enthalpies by 0.05 eV per atom and volumes by 1.5% on average. Its competing phases and elements may have used any of our builds. Put on one zero, their energies agreed within 0.13 meV per atom in nine of ten, but about one magnetic run in fifty ended in another state."}, "notes": ["A learned potential took the relaxation's first steps, and DFT finished it. No distortion of lower symmetry was looked for, except any that an order of spins or orbitals brings, so the crystal may be unstable against one.", "The values with spin–orbit coupling rest on a further run, with no atom moved. All the others leave it out.", "The hull is built from a list of measured and predicted phases of these elements, in the same method. Most of those were relaxed by a learned potential and then loosely by DFT, which in a few left the potential's cell as it was.", "In our tests the cohesive energies of 22 transition metals missed by 0.4 eV per atom on average, and a compound carries its elements' errors in proportion.", "The states at the Fermi level are averaged over about 0.1 eV.", "A label such as Rh1 counts that element's sites, in the structure's order.", "The formation energy is relative to fcc Rh, fcc Ir and fcc Pt.", "Our list of phases has no other structure of this formula, so none was compared."], "values": {"formation_energy_eV_per_atom": -0.011, "energy_above_hull_meV_per_atom": 26, "cohesive_energy_eV_per_atom": 5.74, "band_gap_eV": 0.0, "states_at_fermi_level_per_eV_per_atom": 1.49, "unenhanced_sommerfeld_coefficient_mJ_per_K2_per_mol_of_atoms": 3.5, "density_g_per_cm3": 18.03, "volume_Å3_per_atom": 14.54, "magnetic_order": "none", "formation_energy_with_spin_orbit_eV_per_atom": -0.02, "band_gap_with_spin_orbit_eV": 0.0, "states_at_fermi_level_with_spin_orbit_per_eV_per_atom": 1.44, "dimensions_of_bonding": 3, "is_polar": false, "nearest_neighbours_Å": {"Rh–Pt": 2.7, "Rh–Rh": 2.7, "Ir–Pt": 2.71, "Pt–Pt": 2.73}, "neighbours": {"Rh1": "8 Pt at 2.71 to 2.77 Å, 3 Rh (1 at 2.71, 1 at 2.75 and 1 at 2.77 Å) and 1 Ir at 2.73 Å [cuboctahedron]", "Rh2": "3 Rh (1 at 2.70, 1 at 2.71 and 1 at 2.75 Å), 7 Pt at 2.70 to 2.78 Å and 2 Ir at 2.73 Å [cuboctahedron]", "Ir": "6 Pt (4 at 2.71 and 2 at 2.74 Å) and 6 Rh at 2.73 Å [cuboctahedron]", "Pt1": "6 Pt (4 at 2.73 and 2 at 2.78 Å), 2 Ir at 2.74 Å and 4 Rh at 2.75 Å [cuboctahedron]", "Pt2": "7 Rh at 2.71 to 2.77 Å, 1 Ir at 2.71 Å and 4 Pt (1 at 2.73, 1 at 2.74 and 2 at 2.76 Å) [cuboctahedron]", "Pt3": "6 Rh at 2.70 to 2.78 Å, 1 Ir at 2.71 Å and 5 Pt at 2.73 to 2.79 Å [cuboctahedron]"}, "lowest_mixture_of_other_formulas": [{"formula": "RhPt2", "space_group": "Immm", "share_of_atoms": 0.6, "formation_energy_eV_per_atom": -0.028, "structure_is_from": "Alexandria"}, {"formula": "Rh2IrPt", "space_group": "P4/mmm", "share_of_atoms": 0.4, "formation_energy_eV_per_atom": -0.05, "structure_is_from": "our own calculations"}], "energy_above_that_mixture_meV_per_atom": 26}, "structure": {"cell": {"a": 4.745, "b": 5.482, "c": 6.124, "alpha": 77.06, "beta": 75.06, "gamma": 73.22}, "sites": [["Rh", "2i", 0.2018, 0.2965, 0.5999], ["Rh", "2i", 0.4027, 0.0965, 0.198], ["Ir", "1a", 0, 0, 0], ["Pt", "1c", 0, 0.5, 0], ["Pt", "2i", 0.2002, 0.8014, 0.6041], ["Pt", "2i", 0.3916, 0.6051, 0.2023]], "relaxed_in": "r²SCAN", "before_relaxation": {"source": "a calculated one from the Alexandria database", "space_group": "P-1", "cell": {"a": 4.788, "b": 5.529, "c": 6.186, "alpha": 77.04, "beta": 75, "gamma": 73.16}, "sites": [["Rh", "2i", 0.2017, 0.2969, 0.6002], ["Rh", "2i", 0.4025, 0.0969, 0.1978], ["Ir", "1a", 0, 0, 0], ["Pt", "1c", 0, 0.5, 0], ["Pt", "2i", 0.2002, 0.8016, 0.604], ["Pt", "2i", 0.392, 0.6048, 0.2023]]}}, "notes_on_the_results": {"notes": ["No lower state came from starting with parallel or opposed spins."]}, "run_times": {"relaxation_and_ground_state": ["The learned potential PET-MAD, first guess at the structure, which DFT may not use (10 atoms): 17 s on 4 vCPUs (AMD EPYC).", "r²SCAN single point (10 atoms, 60 k-points, spin-polarised): 25 s on 4 vCPUs (AMD EPYC).", "r²SCAN single point, 21 runs: from 5 s (10 atoms, 256 k-points, light settings) to 42 s (20 atoms, 126 k-points, spin-polarised, light settings) on 16 vCPUs, summing to 6.4 min.", "r²SCAN relaxation, 2 runs (10 atoms, 5 steps): 10 s (240 k-points) and 35 s (616 k-points) on 16 vCPUs (AMD EPYC).", "r²SCAN single point with band energies (10 atoms, 324 k-points, bands at 742 k-points): 25 s on 16 vCPUs (AMD EPYC).", "r²SCAN single point with density of states (10 atoms, 120 k-points, 960-point k-mesh for the density of states): 16 s on 16 vCPUs (AMD EPYC).", "r²SCAN+SOC single point with density of states (10 atoms, 120 k-points, 960-point k-mesh for the density of states): 73 s on 16 vCPUs (AMD EPYC).", "Together these used 2.5 vCPU-hours."]}}